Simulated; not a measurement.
{"formula": "MgSb2O4", "space_group": "P4_2/mbc", "property": "band gap under pressure", "method": {"name": "r²SCAN, from cells of slightly less and more volume with the shape and atoms relaxed, at 0 K", "program": "dft", "known_error": "In our tests of r²SCAN on nine mostly stiff crystals without moments, the gap's dE/d ln V was on average 1.0 eV from the measured one and its dE/dP 7 meV per GPa, though a soft crystal's error per GPa can be many times that."}, "notes": ["The slopes leave out spin–orbit coupling, which can change them.", "The remaining notes are on the crystal's structure and ground state.", "The gap in r²SCAN is typically 20 to 30% too narrow, by our tests."], "values": {"gap_slope_with_pressure_meV_per_GPa": -65.9, "gap_slope_with_log_volume_eV": 3.75, "least_direct_gap_slope_with_log_volume_eV": 3.71, "hydrostatic_bulk_modulus_GPa": 56.8}, "structure": {"cell": {"a": 8.506, "c": 5.957}, "sites": [["Mg", "4d", 0, 0.5, 0.25], ["Sb", "8h", 0.1651, 0.1751, 0], ["O", "8g", 0.1773, 0.6773, 0.25], ["O", "8h", 0.1341, 0.4002, 0]], "relaxed_in": "r²SCAN", "starting_structure": "a calculated one from the Materials Project"}, "ground_state": {"method": "r²SCAN", "program": "dft", "energy_above_hull_meV_per_atom": 0, "band_gap_eV": 2.82, "band_gap_with_spin_orbit_eV": 2.8, "magnetic_order": "none"}, "notes_on_the_results": {"notes": ["With 2% less and more volume (steps of 0.02 in ln V), and the shape and atoms relaxed, the pressure changes by +1.19 and −1.08 GPa, which is a bulk modulus of 56.8 GPa. Each 1% of volume changes a by 0.39% and c by 0.22%.", "The r²SCAN gap changes by −78 meV when squeezed and by +72 meV when stretched, so dE/d ln V is 3.75 eV and dE/dP is −65.9 meV per GPa.", "The least direct gap changes by −76 meV when squeezed and by +72 meV when stretched, so its dE/d ln V is 3.71 eV and its dE/dP is −65.3 meV per GPa."]}, "run_times": {"this_property": ["r²SCAN relaxation in a fixed cell, 5 runs (28 atoms, 90 k-points): from 6 s (1 step) to 25 s (6 steps) on 16 vCPUs (AMD EPYC), summing to 64 s.", "r²SCAN single point with band energies, 3 runs (28 atoms, 24 k-points, bands at 30 k-points): 9 to 10 s each on 16 vCPUs (AMD EPYC), summing to 28 s.", "Together these used 25 vCPU-minutes."]}}